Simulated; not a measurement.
{"formula": "Zr2Ir2BiSb", "space_group": "Pm", "property": "Mössbauer parameters", "of": {"nucleus": "193Ir"}, "method": {"name": "r²SCAN", "program": "dft", "known_error": "These runs use's own PAW data, which differ from the ground state's."}, "notes": ["Spin–orbit coupling is left out, which can move the gradients at and beside Ir, Bi and Sb. In our tests it moved some heavy elements' by next to nothing, and Bi's in Bi₂Se₃ by over half.", "Where the asymmetry is near 1, the signs and Vzz's axis say little.", "The line was fitted to shifts from −2.26 to +0.26 mm/s, so one outside that range may be further off.", "The remaining notes are on the crystal's structure and ground state.", "With spin–orbit coupling a gap in r²SCAN is usually too narrow, so it needn't be nearer the real one than the gap without."], "caution": "The crystal's structure or ground state is in some doubt; see the notes after the results.", "values": {"sites": {"Ir1": {"isomer_shift_mm_per_s": 0.32, "quadrupole_splitting_mm_per_s": 0.69, "Vzz_1e21_V_per_m2": 4.5, "asymmetry": 0.02, "Vzz_axis": "along a (along its bonds to Bi and Zr)"}, "Ir2": {"isomer_shift_mm_per_s": 0.32, "quadrupole_splitting_mm_per_s": 0.65, "Vzz_1e21_V_per_m2": 4.18, "asymmetry": 0.18, "Vzz_axis": "along c (along its bonds to Bi and Zr)"}, "Ir3": {"isomer_shift_mm_per_s": 0.32, "quadrupole_splitting_mm_per_s": -0.87, "Vzz_1e21_V_per_m2": -5.04, "asymmetry": 0.85, "Vzz_axis": "along b"}, "Ir4": {"isomer_shift_mm_per_s": 0.24, "quadrupole_splitting_mm_per_s": 0.15, "Vzz_1e21_V_per_m2": 0.95, "asymmetry": 0.07, "Vzz_axis": "along its bonds to Bi and Zr"}, "Ir5": {"isomer_shift_mm_per_s": 0.29, "quadrupole_splitting_mm_per_s": -0.58, "Vzz_1e21_V_per_m2": -3.77, "asymmetry": 0.04, "Vzz_axis": "along c (along its bonds to Sb and Zr)"}, "Ir6": {"isomer_shift_mm_per_s": 0.29, "quadrupole_splitting_mm_per_s": -0.81, "Vzz_1e21_V_per_m2": -4.61, "asymmetry": 0.93, "Vzz_axis": "at 26° to its shortest bond (to Sb)"}, "Ir7": {"isomer_shift_mm_per_s": 0.29, "quadrupole_splitting_mm_per_s": 0.83, "Vzz_1e21_V_per_m2": 4.71, "asymmetry": 0.98}, "Ir8": {"isomer_shift_mm_per_s": 0.35, "quadrupole_splitting_mm_per_s": 0.7, "Vzz_1e21_V_per_m2": 4.51, "asymmetry": 0.11, "Vzz_axis": "along c (along its bonds to Bi and Zr)"}}, "mean_isomer_shift_mm_per_s": 0.3}, "structure": {"cell": {"a": 11.061, "b": 4.513, "c": 11.07, "beta": 109.48}, "sites": [["Zr", "1a", 0, 0, 0], ["Zr", "1a", 0.2472, 0, 0.7512], ["Zr", "1a", 0.497, 0, 0.5024], ["Zr", "1a", 0.7495, 0, 0.2562], ["Zr", "1b", 0.1233, 0.5, 0.3802], ["Zr", "1b", 0.3745, 0.5, 0.1274], ["Zr", "1b", 0.6215, 0.5, 0.8755], ["Zr", "1b", 0.8744, 0.5, 0.6274], ["Ir", "1a", 0.0022, 0, 0.7517], ["Ir", "1a", 0.2463, 0, 0.5057], ["Ir", "1a", 0.5036, 0, 0.2573], ["Ir", "1a", 0.7481, 0, 0.0019], ["Ir", "1b", 0.1249, 0.5, 0.1222], ["Ir", "1b", 0.3694, 0.5, 0.8732], ["Ir", "1b", 0.6179, 0.5, 0.623], ["Ir", "1b", 0.8745, 0.5, 0.3838], ["Bi", "1a", 0.2486, 0, 0.2531], ["Bi", "1a", 0.4981, 0, 0.0027], ["Bi", "1a", 0.7482, 0, 0.7512], ["Bi", "1b", 0.8744, 0.5, 0.1286], ["Sb", "1a", 0.9984, 0, 0.5034], ["Sb", "1b", 0.1238, 0.5, 0.8761], ["Sb", "1b", 0.3721, 0.5, 0.627], ["Sb", "1b", 0.6237, 0.5, 0.3787]], "relaxed_in": "r²SCAN", "starting_structure": "a calculated one from the Open Quantum Materials Database"}, "ground_state": {"method": "r²SCAN", "program": "dft", "energy_above_hull_meV_per_atom": 1, "magnetic_order": "none"}, "notes_on_the_results": {"notes": ["The parameters are for atoms at rest. Velocities are for the γ ray of 73 keV. The splitting has the sign of eQVzz, for the ground level's tabulated quadrupole moment Q of +751 mb (Stone, IAEA, INDC(NDS)-0833, 2021). A site's number counts its element's sites in the structure's order.", "At Ir7 the asymmetry is so near 1 that the quadrupole splitting and Vzz have no sign.", "By Löwdin's projections in the DFT code, Ir3's d orbitals hold 8.16 electrons, and dxy + dx²−y² − (dxz + dyz)/2 − dz² is 0.00, with z along the axis of Vzz; Ir6's d orbitals hold 8.17 electrons, and dxy + dx²−y² − (dxz + dyz)/2 − dz² is +0.01, with z along the axis of Vzz; Ir7's d orbitals hold 8.17 electrons, and dxy + dx²−y² − (dxz + dyz)/2 − dz² is 0.00, with z along the axis of Vzz. These counts move charge from anions to cations, so they compare only between sites with like neighbours, and to about 0.03 electron. A positive imbalance makes Vzz more positive, but uneven p orbitals, which aren't counted, often outweigh it.", "The isomer shift is against Ir metal, from the density at the nucleus by a straight line that is fitted to the measured shifts of 7 sites. So few sites make the known error itself unsure, and five of them are complex ions, which we calculated in salts of our own choice.", "The remaining notes are on the crystal's structure and ground state.", "The ground state's band edges weren't searched for again with spin–orbit coupling, so its gap with that may be too wide.", "Spin–orbit coupling narrows the gap in r²SCAN little, if at all. In our tests on such compounds of Pb, Bi or Po, that gap was typically 20 to 30% narrower than HSE06's, which may itself be too wide."]}, "run_times": {"this_property": ["r²SCAN single point with electric field gradients (24 atoms, 72 k-points): 3.7 min on 4 vCPUs (Intel Xeon).", "r²SCAN single point (24 atoms, 72 k-points): 42 s on 16 vCPUs (AMD EPYC).", "Together these used 26 vCPU-minutes."]}}